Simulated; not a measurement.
{"material": "amorphous SiO₂/largely crystalline HfO₂ with an oxide layer of Ac, at 10.9×10¹⁴ cations/cm²", "family": "thinner and thicker dipole layers between amorphous silica and largely crystalline hafnia", "design": {"dopant": "Ac", "codopant": null, "share": 50, "cations": 12}, "added_cations_1e14_per_cm2": {"Ac": 10.88}, "method": "Learned potentials made this structure. NEP89 quenched the two films, and PET-MAD relaxed them, and then, with every mass set to 25 u, melted the middle of the stack at 5000 K, held it at 3200 K for 4.5 ps, cooled it to 1400 K in 9 ps and then to 100 K, and relaxed it. r²SCAN at 500 eV (PAW, Γ point, dipole correction) then relaxed it for up to 12 steps, towards 0.12 eV/Å. Atoms tagged 0 stayed where the potentials put them, and those tagged 2 moved as one body. The undoped stacks' and crystalline oxides' values were calculated beforehand in the DFT code, with the same PAW files. A threshold shift is the vacuum step of a blank, which is the same stack with a layer of HfO₂, less this stack's. The blank's layer has as many cations as this one. What HSE06 adds to the blank is taken from a blank with eight. No cell was tested for whether bonds still join the silica to the hafnia.", "check_against_measurements": "At this dose the method failed its check. With La, Al and Y, mean shifts from the blank were 0.37 V off, where predicting no shift gives 0.29, though the three came out in the measured order. From the stack with no layer, which wasn't the check's zero, they were 0.20 V off. The measured values were interpolated or scaled from other doses, and the other elements and quantities are unchecked at this one. No measured shift was compared for Ac.", "limits": "There is no silicon channel, gate metal or fixed charge, and the layer was put at the interface by hand. The potentials have no explicit long-range electrostatics. PET-MAD's energies favour large dipoles more than r²SCAN's do, so it probably exaggerates differences between layers. The slab's free faces can set its gap. The melt's height is fixed by an assumed volume for each oxide, which the added thickness mostly repeats.", "note": "This is one small glass. Its step scatters from glass to glass by 0.6 to 1.2 V, depending on the layer, so only the mean of many is a prediction. A state's shares are as the DFT code divides it among the atoms, and another division would give other shares.", "zero_of_the_shifts": "The blank only adds HfO₂ to HfO₂, which should shift nothing, yet its vacuum step lies 0.41 ± 0.05 V from that of the stack with no layer, for an unknown cause. So the zero of these shifts is unsure by about that much, and those from the blank were mostly more negative than the measured ones.", "threshold_shift_of_all_cells_V": {"mean": -0.761, "standard_error": 0.081, "cells": 127, "mean_from_the_stack_with_no_layer": -0.349}, "r2SCAN": {"vacuum_step_hafnia_less_silica_eV": -0.593, "slab_gap_eV": 4.356, "highest_filled_state_shares": {"O": 0.92, "Si": 0.01, "Hf": 0.02, "Ac": 0.05}, "lowest_empty_state_shares": {"O": 0.44, "Si": 0.0, "Hf": 0.55, "Ac": 0.01}, "threshold_shift_V": 0.032, "largest_force_left_eV_per_angstrom": 0.414, "dopants": {"Ac": {"effective_coordination_number": 5.96, "oxygen_bond_angstrom": 2.554, "share_of_its_oxygens_on_Si": 0.51, "share_of_its_oxygens_on_Hf": 0.53}}, "Si_O_Si_bridges": 37, "oxygens_on_one_Si": 22, "O_O_bonds": 0}, "structure_from_the_learned_potentials": {"cell_angstrom": [10.5, 10.5, 32.0], "elements": "O O Si Si Si O O O Si O O Si O O Si O Si O Si Si O O O O O Si O Si O O O O Si O Si Si O O Si O O O O Si O O O O O O Si O O Si O O O O O O Si O Si O Si Si O O O Si Si O O O O O O O Hf O O Hf O Hf O Hf Hf O Hf O Hf Hf O O Hf O O O Hf O O O O O O Hf O O Hf O O Hf O O Hf O Hf O Hf O Hf Hf Hf O Hf O Hf O O O Hf O O O O O O O O O Hf O O Hf O Ac O Ac O Ac O Ac Ac Ac O Ac O Ac O O O Ac O O O O Ac O O O Ac O O Ac", "tags": "111000111001100110111010000111100000001000100111101011110011111010111000221111211121221112211211222122211221112111112111122122111212121122111112111111111111111111111111111111", "positions_angstrom": [[6.789, 0.763, 10.889], [9.64, 10.454, 11.308], [9.941, 6.384, 10.297], [5.177, 0.056, 7.03], [10.236, 8.836, 7.416], [8.065, 0.122, 8.729], [6.975, 2.821, 9.301], [3.436, 0.746, 10.686], [8.517, 7.208, 16.501], [1.141, 4.42, 7.809], [4.697, 5.555, 5.849], [6.117, 3.298, 14.976], [2.303, 2.016, 15.281], [2.021, 5.082, 5.444], [1.091, 3.98, 6.243], [3.589, 5.214, 12.474], [1.767, 5.979, 15.983], [6.965, 6.523, 6.992], [10.471, 9.267, 10.616], [5.524, 3.457, 9.296], [0.816, 6.271, 9.412], [5.476, 10.496, 8.593], [8.55, 6.673, 9.451], [4.266, 1.364, 6.631], [8.49, 2.088, 7.0], [3.159, 6.142, 5.975], [2.283, 10.496, 5.659], [6.687, 10.3, 9.627], [1.559, 9.419, 11.108], [1.724, 2.57, 10.403], [0.829, 3.486, 13.646], [9.384, 10.019, 6.62], [2.674, 8.983, 6.173], [4.204, 9.258, 6.75], [2.622, 1.268, 6.643], [8.585, 3.684, 6.656], [8.774, 4.814, 7.837], [2.877, 6.382, 7.562], [2.809, 1.763, 9.526], [6.706, 0.15, 6.423], [2.934, 7.616, 5.291], [1.292, 8.655, 7.004], [1.568, 4.32, 16.045], [8.154, 0.487, 7.151], [1.854, 2.555, 6.064], [6.524, 8.795, 10.218], [3.086, 5.154, 9.835], [8.611, 6.818, 14.922], [5.101, 6.696, 10.799], [9.471, 7.399, 7.223], [8.796, 1.44, 15.829], [7.084, 4.106, 6.065], [5.185, 4.064, 10.808], [1.024, 3.005, 15.168], [6.325, 8.089, 12.785], [3.346, 6.292, 16.355], [10.009, 3.853, 5.81], [5.543, 4.683, 8.213], [10.106, 7.759, 11.24], [4.171, 8.947, 11.609], [5.57, 8.134, 11.356], [1.082, 6.623, 14.723], [2.967, 10.013, 11.644], [2.164, 1.002, 8.203], [4.213, 5.375, 11.003], [2.068, 5.464, 8.625], [8.917, 0.245, 14.736], [4.142, 2.578, 9.047], [8.379, 2.59, 12.473], [8.352, 6.4, 7.855], [6.032, 5.204, 6.739], [10.206, 9.215, 8.996], [9.306, 3.324, 25.064], [1.8, 10.185, 24.446], [9.517, 0.268, 20.851], [4.439, 5.13, 18.888], [7.386, 8.988, 23.226], [3.234, 8.223, 22.855], [3.242, 8.585, 24.894], [5.22, 3.585, 21.846], [10.147, 3.75, 20.965], [7.937, 9.453, 21.344], [9.884, 8.669, 26.709], [5.87, 3.745, 23.866], [1.83, 1.59, 26.371], [3.011, 1.548, 24.708], [0.077, 5.294, 18.812], [10.003, 5.196, 23.112], [2.211, 1.086, 20.482], [4.06, 3.367, 24.86], [8.617, 1.406, 24.86], [0.199, 10.483, 22.654], [9.666, 1.738, 23.123], [6.741, 4.741, 25.605], [5.905, 10.451, 23.772], [6.914, 7.568, 16.768], [9.697, 7.019, 24.823], [7.143, 7.732, 26.636], [5.868, 6.605, 25.684], [8.898, 6.12, 17.667], [9.811, 10.16, 24.569], [1.435, 3.541, 24.571], [1.911, 8.636, 26.524], [6.686, 1.965, 24.29], [1.177, 6.48, 17.468], [0.557, 6.911, 26.284], [1.654, 6.8, 24.586], [3.976, 0.133, 20.174], [5.855, 7.29, 22.709], [7.61, 4.388, 23.081], [1.823, 5.016, 26.594], [5.286, 1.648, 21.025], [3.462, 2.704, 20.143], [5.342, 3.686, 16.32], [3.273, 0.004, 15.274], [6.882, 0.701, 21.871], [8.65, 5.228, 24.825], [5.584, 8.954, 21.535], [0.415, 3.376, 22.755], [1.08, 0.84, 18.948], [3.649, 4.665, 20.977], [2.954, 5.161, 24.885], [0.442, 3.373, 26.265], [9.879, 6.41, 20.364], [8.313, 8.528, 25.231], [9.826, 1.408, 26.552], [3.661, 8.716, 20.887], [1.593, 1.74, 22.334], [4.087, 0.791, 16.964], [7.31, 10.322, 25.228], [8.584, 5.186, 21.491], [9.847, 5.199, 26.605], [6.22, 1.532, 19.258], [5.327, 8.376, 24.447], [7.315, 6.782, 24.216], [4.88, 5.677, 23.817], [3.872, 6.752, 25.946], [4.238, 0.009, 25.132], [10.323, 3.523, 18.253], [7.369, 6.843, 21.413], [3.146, 6.651, 18.475], [4.356, 1.133, 22.868], [9.779, 8.737, 22.19], [0.618, 10.258, 26.158], [10.091, 2.448, 15.691], [9.049, 4.642, 13.46], [6.647, 4.659, 14.269], [5.519, 6.988, 14.734], [2.027, 5.238, 19.659], [6.004, 10.046, 17.778], [1.736, 9.81, 21.395], [3.532, 2.997, 17.549], [0.985, 7.029, 22.188], [7.049, 0.705, 13.142], [5.256, 2.308, 13.974], [3.01, 2.881, 12.571], [7.814, 8.951, 19.396], [8.763, 2.218, 19.411], [7.688, 4.388, 19.937], [8.512, 0.883, 17.309], [4.44, 6.56, 21.156], [9.046, 2.282, 10.284], [9.666, 5.08, 11.228], [4.845, 9.27, 15.293], [4.583, 8.06, 18.804], [2.111, 7.903, 19.734], [10.46, 8.743, 14.399], [9.496, 8.502, 16.666], [2.872, 0.146, 13.159], [7.476, 2.337, 15.329], [10.454, 9.222, 18.802], [2.31, 4.733, 22.492], [1.708, 9.504, 15.748], [6.619, 6.424, 19.072]]}, "structure_after_r2SCAN": {"cell_angstrom": [10.5, 10.5, 32.0], "elements": "O O Si Si Si O O O Si O O Si O O Si O Si O Si Si O O O O O Si O Si O O O O Si O Si Si O O Si O O O O Si O O O O O O Si O O Si O O O O O O Si O Si O Si Si O O O Si Si O O O O O O O Hf O O Hf O Hf O Hf Hf O Hf O Hf Hf O O Hf O O O Hf O O O O O O Hf O O Hf O O Hf O O Hf O Hf O Hf O Hf Hf Hf O Hf O Hf O O O Hf O O O O O O O O O Hf O O Hf O Ac O Ac O Ac O Ac Ac Ac O Ac O Ac O O O Ac O O O O Ac O O O Ac O O Ac", "tags": "111000111001100110111010000111100000001000100111101011110011111010111000221111211121221112211211222122211221112111112111122122111212121122111112111111111111111111111111111111", "positions_angstrom": [[6.811, 0.445, 10.931], [9.802, 10.281, 11.459], [9.916, 6.299, 10.311], [5.177, 0.056, 7.03], [10.236, 8.836, 7.416], [8.065, 0.122, 8.729], [6.827, 2.651, 9.271], [3.526, 0.803, 10.514], [7.656, 7.022, 16.079], [1.141, 4.42, 7.809], [4.697, 5.555, 5.849], [5.693, 3.322, 15.18], [1.763, 1.682, 14.928], [2.021, 5.082, 5.444], [1.091, 3.98, 6.243], [3.527, 5.206, 12.502], [0.87, 5.569, 15.654], [6.965, 6.523, 6.992], [10.569, 9.19, 10.58], [5.459, 3.43, 9.264], [0.793, 6.218, 9.417], [5.476, 10.496, 8.593], [8.548, 6.674, 9.444], [4.266, 1.364, 6.631], [8.49, 2.088, 7.0], [3.159, 6.142, 5.975], [2.283, 10.496, 5.659], [6.704, 10.17, 9.56], [1.69, 9.339, 10.801], [1.689, 2.575, 10.366], [0.199, 3.055, 13.408], [9.384, 10.019, 6.62], [2.674, 8.983, 6.173], [4.204, 9.258, 6.75], [2.622, 1.268, 6.643], [8.585, 3.684, 6.656], [8.774, 4.814, 7.837], [2.877, 6.382, 7.562], [2.79, 1.834, 9.472], [6.706, 0.15, 6.423], [2.934, 7.616, 5.291], [1.292, 8.655, 7.004], [0.838, 3.885, 15.813], [8.154, 0.487, 7.151], [1.854, 2.555, 6.064], [6.534, 8.582, 9.897], [3.107, 5.252, 9.841], [7.708, 6.72, 14.472], [5.222, 6.586, 11.07], [9.471, 7.399, 7.223], [8.14, 1.081, 15.66], [7.084, 4.106, 6.065], [5.128, 4.001, 10.79], [0.398, 2.55, 14.925], [6.348, 8.41, 12.612], [2.408, 6.007, 16.035], [10.009, 3.853, 5.81], [5.543, 4.683, 8.213], [10.154, 7.698, 11.213], [4.221, 8.943, 11.288], [5.652, 8.155, 11.188], [0.045, 6.06, 14.393], [3.027, 10.018, 11.369], [2.164, 1.002, 8.203], [4.2, 5.316, 11.044], [2.068, 5.464, 8.625], [8.001, -0.015, 14.459], [4.016, 2.723, 8.894], [7.744, 2.481, 12.518], [8.352, 6.4, 7.855], [6.032, 5.204, 6.739], [10.206, 9.215, 8.996], [8.069, 2.897, 24.627], [0.563, 9.758, 24.008], [8.348, -0.149, 20.5], [3.295, 4.745, 18.611], [6.24, 8.569, 22.813], [1.911, 7.873, 22.467], [2.006, 8.158, 24.456], [4.058, 3.196, 21.456], [8.931, 3.332, 20.578], [6.824, 8.994, 20.938], [8.648, 8.241, 26.271], [4.646, 3.31, 23.451], [0.594, 1.163, 25.933], [1.775, 1.121, 24.27], [-1.019, 4.944, 18.395], [8.772, 4.783, 22.699], [1.084, 0.816, 20.119], [2.823, 2.94, 24.423], [7.38, 0.978, 24.422], [-0.965, 10.042, 22.23], [8.443, 1.289, 22.707], [5.504, 4.314, 25.167], [4.661, 9.978, 23.293], [6.048, 7.337, 16.34], [8.46, 6.591, 24.386], [5.906, 7.304, 26.198], [4.631, 6.178, 25.246], [7.965, 5.844, 17.16], [8.574, 9.732, 24.132], [0.198, 3.113, 24.133], [0.675, 8.209, 26.087], [5.482, 1.526, 23.79], [0.2, 6.043, 17.098], [-0.68, 6.484, 25.846], [0.417, 6.373, 24.148], [2.838, -0.2, 19.806], [4.636, 6.852, 22.252], [6.389, 3.983, 22.667], [0.586, 4.588, 26.156], [4.142, 1.287, 20.591], [2.323, 2.391, 19.724], [5.198, 3.811, 16.648], [2.56, -0.316, 14.905], [5.726, 0.272, 21.297], [7.414, 4.801, 24.388], [4.282, 8.661, 21.385], [-0.889, 2.928, 22.374], [-0.105, 0.618, 18.669], [2.483, 4.31, 20.62], [1.717, 4.734, 24.447], [-0.794, 2.946, 25.827], [8.633, 5.987, 19.909], [7.076, 8.101, 24.793], [8.59, 0.981, 26.115], [2.434, 8.414, 20.527], [0.412, 1.371, 21.997], [3.056, 0.227, 16.752], [6.073, 9.894, 24.791], [7.348, 4.83, 21.073], [8.61, 4.772, 26.168], [4.917, 1.368, 18.726], [4.09, 7.949, 24.009], [6.086, 6.368, 23.786], [3.674, 5.261, 23.399], [2.636, 6.324, 25.508], [3.002, -0.418, 24.694], [8.939, 3.27, 17.782], [6.112, 6.468, 20.922], [2.078, 6.296, 18.147], [3.172, 0.763, 22.439], [8.669, 8.282, 21.765], [-0.618, 9.831, 25.721], [9.606, 1.802, 15.513], [8.559, 4.522, 13.436], [6.135, 4.577, 14.284], [4.988, 6.849, 14.113], [0.848, 4.963, 19.445], [4.977, 9.482, 17.438], [0.583, 9.493, 20.951], [3.156, 2.569, 17.24], [-0.137, 6.502, 21.684], [6.1, 0.667, 13.168], [4.547, 2.421, 14.409], [2.569, 2.898, 12.633], [6.73, 8.549, 19.01], [7.566, 1.846, 19.056], [6.41, 3.948, 19.63], [7.809, 0.389, 17.074], [3.144, 6.249, 20.821], [8.818, 2.049, 10.57], [9.548, 5.044, 11.244], [4.28, 9.131, 14.898], [3.556, 7.651, 18.449], [0.988, 7.607, 19.283], [9.483, 8.5, 13.809], [8.692, 8.244, 16.261], [2.938, 0.187, 12.85], [6.981, 2.243, 15.334], [9.345, 8.96, 18.476], [1.184, 4.351, 22.186], [1.004, 9.082, 14.846], [5.576, 5.813, 18.364]]}, "run_times": ["melt and quench of 2 cells with the learned potential PET-MAD, 64 runs (174 atoms): 2,699 to 5,147 s each on 4 vCPUs (AMD EPYC, Intel Xeon).", "r²SCAN relaxation, 128 runs (174 atoms): 419 to 4,135 s each on 16 vCPUs (AMD EPYC, Intel Xeon).", "a step, with no result as it stopped with an error, 8 runs: 7 to 9 s each on 16 vCPUs (AMD EPYC, Intel Xeon)."]}